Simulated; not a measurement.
{"formula": "RbTlCeF6", "space_group": "P4_2nm", "property": "orbital make-up of the electronic states", "method": {"name": "r²SCAN, with Löwdin's projections of the states", "program": "our DFT code", "known_error": "In our tests on 61 crystals, our DFT code and VASP agreed within 0.05 eV on a centre and 1 point on a share nine times in ten, but another choice of orbitals often changes a share by 10 to 60% of itself, and typically moves a centre by 0.1 eV, or by 0.3 for an early metal's d and 0.7 for a metal's p."}, "notes": ["Our DFT code projects the states on free atoms' orbitals, made orthogonal by Löwdin's method, and our own script averages over energy, so counts and shares are approximate.", "A shell's centre is the mean energy of the middle 80% of its filled states, over all its element's atoms, and its marks are the means around their 10% and 90% points. Its count includes its share of the bonds, so a formally empty shell has one too.", "What a shell has below the lowest energy that is counted, as in the 2s bands of N, O and F, is left out, so its count can be short.", "Energies are from the valence-band top, and states are counted down to −12 eV, or −17 for Rb 4p and Tl 6s. A shell may have gaps between its marks, so its centre is a mean and needn't be a level. Weight in a distant band can pull a mark far out, and the centre too.", "The shares of the highest filled and the lowest empty state are means over any states that are degenerate with them. Those within 0.3 eV can differ, since a flatter band nearby can outweigh that state.", "The rest of the states lies in shells that aren't named, such as most elements' outer s, or in no orbital, as between the atoms. Most metals' empty p shells aren't projected on, so their neighbours' counts and shares take in part of that weight.", "The d shell of Ce is wide enough to take in part of the neighbours' states, so its weight in the filled states can be too high.", "These states are calculated without spin–orbit coupling, which would split Ce 4f, Rb 4p and Tl 6p.", "The remaining notes are on the crystal's structure and ground state.", "Without spin–orbit coupling, the gap in r²SCAN of a halide of Tl or Pb is typically about 10% too narrow."], "structure": {"cell": {"a": 5.833, "c": 12.234}, "sites": [["Rb", "2a", 0, 0, 0], ["Tl", "2a", 0, 0, 0.328], ["Ce", "2a", 0, 0, 0.6661], ["F", "4c", 0.174, 0.174, 0.534], ["F", "4c", 0.1762, 0.1762, 0.7982], ["F", "4c", 0.236, 0.236, 0.1686]], "relaxed_in": "r²SCAN", "starting_structure": "a calculated one from the Alexandria database"}, "values": {"filled_shells": {"Rb 4p": {"electrons_per_atom": 6.0, "centre_eV": -7.63, "lower_mark_eV": -7.7, "upper_mark_eV": -7.5}, "Tl 6s": {"electrons_per_atom": 1.9, "centre_eV": -1.38, "lower_mark_eV": -3.8, "upper_mark_eV": 0.0}, "Tl 6p": {"electrons_per_atom": 0.3, "centre_eV": -2.55, "lower_mark_eV": -3.9, "upper_mark_eV": -1.7}, "Ce 5d": {"electrons_per_atom": 1.2, "centre_eV": -2.89, "lower_mark_eV": -3.5, "upper_mark_eV": -2.4}, "Ce 4f": {"electrons_per_atom": 0.8, "centre_eV": -1.96, "lower_mark_eV": -2.4, "upper_mark_eV": -0.8}, "F 2p": {"electrons_per_atom": 5.5, "centre_eV": -2.14, "lower_mark_eV": -3.2, "upper_mark_eV": -1.5}}, "shares_within_0.3_eV_of_the_valence_band_top_percent": {"Tl 6s": 54, "F 2p": 37, "Ce 4f": 4, "Ce 5d": 1, "the rest": 4}, "shares_within_0.3_eV_of_the_conduction_band_bottom_percent": {"Ce 4f": 97, "F 2p": 2}, "shares_of_the_highest_filled_state_percent": {"Tl 6s": 54, "F 2p": 38, "Ce 4f": 3, "Ce 5d": 1, "the rest": 4}, "shares_of_the_lowest_empty_state_percent": {"Ce 4f": 100}}, "ground_state": {"method": "r²SCAN", "program": "our DFT code", "energy_above_hull_meV_per_atom": 59, "magnetic_order": "none"}, "notes_on_the_results": {"notes": ["The highest energy at which Rb 4p holds most of the states is −7.60 eV, and the next band begins 3.65 eV above that."]}, "run_times": {"this_property": ["Our DFT code, r²SCAN single point with density of states (18 atoms, 75 k-points, 500-point k-mesh for the density of states): 52 s on 16 vCPUs (Intel Xeon)."]}}